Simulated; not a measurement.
{"formula": "BaPd3Sn2", "space_group": "P6/mmm", "property": "Bader charges", "method": {"name": "r²SCAN, with Bader's analysis of the density", "program": "our DFT code", "known_error": "In our tests on over 100 crystals, our DFT code's and VASP's mean charges of an element differed by 0.01 e in the median, and by about 0.3 e at most, in perchlorates, where our DFT code's match a calculation with all the electrons."}, "notes": ["A Bader charge is not an oxidation state: in a salt it's usually smaller, and in an alloy it also counts how the atoms share the space.", "Our own script averages the atoms' charges, and gives any maximum of the density on a bond between two like atoms of a non-metal or metalloid to those atoms.", "Electrons between the atoms, as in an electride, count as an atom's unless the density has a maximum there.", "The values leave out spin–orbit coupling."], "structure": {"cell": {"a": 6.183, "c": 4.101}, "sites": [["Ba", "1a", 0, 0, 0], ["Pd", "3g", 0.5, 0, 0.5], ["Sn", "2c", "1/3", "2/3", 0]], "relaxed_in": "r²SCAN", "starting_structure": "a calculated one from the Alexandria database"}, "values": {"mean_charges_e": {"Ba": 1.31, "Pd": -0.64, "Sn": 0.3}, "mean_basin_volumes_Å3": {"Ba": 26.9, "Pd": 22.4, "Sn": 20.8}}, "ground_state": {"method": "r²SCAN", "program": "our DFT code", "energy_above_hull_meV_per_atom": 53, "magnetic_order": "none"}, "run_times": {"this_property": ["Our DFT code, r²SCAN single point with Bader charges (6 atoms, 768 k-points): 13 s on 4 vCPUs (AMD EPYC)."]}}